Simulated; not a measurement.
{"material": "amorphous SiO₂/largely crystalline HfO₂ with an oxide layer of 75% U and 25% Be", "family": "dipole layers between amorphous silica and largely crystalline hafnia", "design": {"dopant": "Be", "codopant": "U", "share": 75}, "added_cations_1e14_per_cm2": {"Be": 1.81, "U": 5.44}, "method": "Learned potentials made this structure. NEP89 quenched the two films, and PET-MAD relaxed them, and then, with every mass set to 25 u, melted the middle of the stack at 5000 K, held it at 3200 K for 4.5 ps, cooled it to 1400 K in 9 ps and then to 100 K, and relaxed it. r²SCAN at 500 eV (PAW, Γ point, dipole correction) then relaxed it for up to 12 steps, towards 0.12 eV/Å. Atoms tagged 0 stayed where the potentials put them, and those tagged 2 moved as one body. The undoped stacks' and crystalline oxides' values were calculated beforehand in the DFT code, with the same PAW files. A threshold shift is the vacuum step of a blank, which is the same stack with a layer of HfO₂, less this stack's.", "check_against_measurements": "This method missed its check: for six elements, differences between mean shifts were 0.32 V off, where 0.25 was allowed and predicting no change gives 0.44. That supports a large change's direction, and not its size. The other quantities are unchecked. No measured shift was compared for Be. No measured shift was compared for U.", "limits": "There is no silicon channel, gate metal or fixed charge, and the layer was put at the interface by hand. The potentials have no explicit long-range electrostatics. PET-MAD's energies favour large dipoles more than r²SCAN's do, so it probably exaggerates differences between layers. The slab's free faces can set its gap. The melt's height is fixed by an assumed volume for each oxide, which the added thickness mostly repeats.", "note": "This is one small glass. Its step scatters from glass to glass by 0.6 to 1.2 V, depending on the layer, so only the mean of many is a prediction. A state's shares are as the DFT code divides it among the atoms, and another division would give other shares.", "zero_of_the_shifts": "The blank only adds HfO₂ to HfO₂, which should shift nothing, yet its vacuum step lies 0.26 ± 0.05 V from that of the stack with no layer, for an unknown cause. So the zero of these shifts is unsure by about that much, and those from the blank were mostly more negative than the measured ones. This layer's mean shift is negative from the blank and positive from the stack with no layer, so the calculation doesn't show which way it moves a threshold.", "threshold_shift_of_all_cells_V": {"mean": -0.044, "standard_error": 0.062, "cells": 123, "mean_from_the_stack_with_no_layer": 0.228}, "r2SCAN": {"vacuum_step_hafnia_less_silica_eV": -0.714, "slab_gap_eV": 1.182, "highest_filled_state_shares": {"O": 0.95, "Si": 0.0, "Hf": 0.05, "U": 0.0, "Be": 0.0}, "lowest_empty_state_shares": {"O": 0.1, "Si": 0.0, "Hf": 0.0, "U": 0.9, "Be": 0.0}, "threshold_shift_V": -0.302, "largest_force_left_eV_per_angstrom": 0.102, "dopants": {"Be": {"effective_coordination_number": 3.47, "oxygen_bond_angstrom": 1.592, "share_of_its_oxygens_on_Si": 0.0, "share_of_its_oxygens_on_Hf": 0.86}, "U": {"effective_coordination_number": 4.46, "oxygen_bond_angstrom": 2.01, "share_of_its_oxygens_on_Si": 0.18, "share_of_its_oxygens_on_Hf": 0.68}}, "Si_O_Si_bridges": 42, "oxygens_on_one_Si": 12, "O_O_bonds": 0}, "structure_from_the_learned_potentials": {"cell_angstrom": [10.5, 10.5, 30.0], "elements": "O Si O O O Si Si Si Si O O Si O O O O Si O O O O O O Si O Si O O O O O Si O O O O Si O O Si O O Si O Si Si O O O Si Si Si Si O Si Si O Si O O O Si Si O O O O O O O O O O Hf O O O Hf Hf Hf O O O Hf O O O O Hf Hf Hf Hf O Hf Hf O O O O O Hf Hf O O O Hf Hf Hf O O O O O O O Hf O O O O O O O Hf O O Hf Hf Hf O O Hf O O O O Hf O O O O O O Hf O O U O U U Be O O O O O O O O O U U O O U O O O O Be O O", "tags": "1001110111111100000110001101011101111010101110000101000111010000011100012222111221212111111121221122212122212222111211122112121221112211221122121111111111111111111111111111", "positions_angstrom": [[2.091, 3.07, 12.753], [4.524, 10.298, 5.928], [1.972, 4.996, 6.474], [3.16, 10.29, 9.991], [1.479, 4.142, 10.459], [1.093, 8.907, 13.522], [3.104, 3.962, 7.044], [9.965, 6.49, 12.156], [5.727, 0.698, 13.201], [1.096, 8.722, 10.052], [7.609, 8.446, 10.965], [2.296, 9.301, 10.97], [10.096, 2.599, 11.858], [7.146, 6.098, 9.985], [4.598, 0.019, 7.566], [3.506, 0.895, 5.265], [0.924, 6.164, 6.939], [7.426, 4.479, 6.321], [9.435, 8.549, 8.638], [5.766, 10.452, 14.624], [4.238, 1.296, 12.803], [1.912, 10.171, 6.869], [0.801, 6.593, 8.508], [9.848, 1.529, 6.272], [0.434, 7.566, 12.816], [7.115, 6.982, 11.314], [3.828, 8.836, 5.704], [7.498, 3.733, 10.94], [4.62, 3.964, 6.377], [0.618, 2.382, 18.574], [3.609, 5.754, 10.711], [0.061, 7.676, 9.435], [3.237, 8.404, 8.222], [4.616, 3.791, 13.321], [6.331, 7.55, 16.771], [3.418, 6.235, 13.292], [0.84, 3.65, 11.876], [7.57, 10.186, 7.521], [8.296, 6.531, 12.453], [2.565, 8.672, 6.748], [10.471, 9.496, 14.494], [9.697, 3.078, 6.679], [3.718, 2.794, 12.443], [3.348, 8.185, 11.466], [3.995, 6.773, 11.897], [2.15, 1.126, 6.148], [9.974, 0.565, 7.585], [9.91, 5.659, 6.555], [6.497, 2.114, 6.908], [3.078, 4.375, 10.101], [7.138, 0.727, 6.338], [6.866, 9.8, 10.508], [8.919, 4.444, 7.027], [8.658, 4.427, 8.645], [4.135, 9.626, 8.851], [7.321, 4.561, 9.548], [5.592, 9.368, 9.559], [9.008, 1.801, 16.103], [6.092, 4.233, 8.523], [1.566, 9.892, 12.29], [2.488, 2.455, 7.044], [8.942, 10.105, 8.403], [6.124, 3.7, 6.98], [1.508, 7.546, 6.265], [8.492, 1.073, 5.493], [5.625, 6.952, 11.902], [7.661, 8.62, 14.962], [9.923, 6.736, 10.572], [3.309, 4.565, 8.509], [6.03, 0.002, 5.392], [0.724, 1.404, 5.415], [3.85, 3.133, 10.831], [3.534, 2.782, 22.917], [5.284, 3.899, 23.199], [0.037, 5.309, 22.717], [5.277, 5.27, 24.668], [6.847, 4.314, 19.013], [9.072, 3.0, 19.21], [7.266, 5.477, 20.652], [7.037, 1.316, 24.308], [7.035, 0.059, 22.726], [2.037, 6.657, 20.613], [1.783, 0.02, 24.68], [10.144, 9.729, 16.435], [7.032, 8.033, 22.909], [5.275, 9.397, 21.02], [5.229, 1.588, 21.157], [0.45, 4.122, 16.367], [3.786, 0.208, 20.626], [8.621, 8.24, 19.352], [0.134, 5.745, 20.661], [6.889, 0.083, 20.452], [3.522, 5.31, 22.717], [4.252, 5.138, 14.725], [8.788, 3.898, 23.201], [8.781, 5.272, 24.669], [8.494, 9.436, 20.973], [4.427, 6.627, 19.312], [8.79, 0.02, 24.678], [5.285, 0.02, 24.681], [5.282, 9.15, 23.209], [3.388, 5.164, 20.561], [3.531, 0.058, 22.724], [9.525, 6.565, 14.945], [0.037, 2.783, 22.919], [3.528, 6.561, 24.302], [1.785, 3.9, 23.205], [2.968, 8.317, 16.211], [0.036, 0.06, 22.721], [0.03, 8.034, 22.912], [5.288, 2.463, 24.728], [1.777, 7.713, 24.732], [8.838, 6.729, 20.938], [1.806, 9.265, 21.045], [3.99, 4.079, 18.838], [3.536, 1.313, 24.308], [5.303, 4.355, 21.086], [10.136, 4.863, 18.93], [1.385, 6.688, 16.89], [1.787, 2.462, 24.735], [5.282, 7.71, 24.73], [1.705, 4.219, 21.036], [10.446, 4.949, 12.507], [7.029, 6.563, 24.297], [4.411, 9.578, 16.898], [7.027, 5.309, 22.713], [5.501, 2.784, 19.569], [8.782, 9.151, 23.204], [0.036, 1.312, 24.309], [4.802, 0.977, 18.839], [10.045, 10.131, 18.693], [6.503, 9.565, 16.396], [7.038, 2.784, 22.914], [8.778, 7.713, 24.729], [3.851, 6.484, 16.39], [2.116, 1.484, 20.914], [1.78, 9.151, 23.205], [3.53, 8.034, 22.918], [1.462, 9.282, 16.906], [0.142, 7.555, 19.474], [1.781, 5.271, 24.679], [8.786, 2.463, 24.735], [5.808, 4.811, 16.318], [0.03, 6.565, 24.302], [5.78, 6.583, 14.394], [2.432, 8.556, 14.367], [8.31, 3.235, 12.854], [7.15, 9.627, 18.636], [7.591, 6.648, 14.871], [5.414, 5.897, 17.836], [1.46, 8.012, 20.212], [2.62, 10.343, 18.964], [3.01, 1.452, 16.967], [2.976, 3.851, 15.601], [8.79, 4.148, 21.005], [7.052, 6.902, 19.246], [0.072, 1.274, 16.235], [7.34, 1.878, 19.607], [8.378, 5.604, 16.969], [8.169, 0.084, 9.818], [1.753, 2.822, 16.815], [10.153, 6.098, 17.073], [7.556, 4.573, 14.053], [9.013, 2.434, 14.602], [0.76, 0.559, 19.92], [6.244, 10.425, 11.852], [9.685, 1.614, 20.535], [9.208, 8.104, 17.286], [6.809, 1.943, 13.184], [3.756, 0.273, 17.848], [8.221, 0.363, 16.268], [8.596, 2.786, 17.275]]}, "structure_after_r2SCAN": {"cell_angstrom": [10.5, 10.5, 30.0], "elements": "O Si O O O Si Si Si Si O O Si O O O O Si O O O O O O Si O Si O O O O O Si O O O O Si O O Si O O Si O Si Si O O O Si Si Si Si O Si Si O Si O O O Si Si O O O O O O O O O O Hf O O O Hf Hf Hf O O O Hf O O O O Hf Hf Hf Hf O Hf Hf O O O O O Hf Hf O O O Hf Hf Hf O O O O O O O Hf O O O O O O O Hf O O Hf Hf Hf O O Hf O O O O Hf O O O O O O Hf O O U O U U Be O O O O O O O O O U U O O U O O O O Be O O", "tags": "1001110111111100000110001101011101111010101110000101000111010000011100012222111221212111111121221122212122212222111211122112121221112211221122121111111111111111111111111111", "positions_angstrom": [[2.081, 3.178, 12.77], [4.524, 10.298, 5.928], [1.972, 4.996, 6.474], [3.145, 10.359, 9.932], [1.454, 4.214, 10.458], [1.076, 9.055, 13.473], [3.104, 3.962, 7.044], [9.959, 6.593, 12.172], [5.728, 0.831, 13.148], [1.106, 8.752, 10.026], [7.593, 8.514, 11.0], [2.289, 9.385, 10.926], [10.074, 2.728, 11.858], [7.196, 6.16, 9.943], [4.598, 0.019, 7.566], [3.506, 0.895, 5.265], [0.924, 6.164, 6.939], [7.426, 4.479, 6.321], [9.435, 8.549, 8.638], [5.776, 10.608, 14.577], [4.234, 1.422, 12.784], [1.912, 10.171, 6.869], [0.801, 6.593, 8.508], [9.848, 1.529, 6.272], [0.411, 7.698, 12.804], [7.113, 7.032, 11.282], [3.828, 8.836, 5.704], [7.438, 3.793, 10.923], [4.62, 3.964, 6.377], [0.58, 2.581, 18.519], [3.514, 5.879, 10.656], [0.076, 7.693, 9.428], [3.237, 8.404, 8.222], [4.606, 3.91, 13.352], [6.359, 7.761, 16.679], [3.411, 6.357, 13.248], [0.838, 3.76, 11.888], [7.57, 10.186, 7.521], [8.285, 6.592, 12.442], [2.565, 8.672, 6.748], [10.466, 9.7, 14.421], [9.697, 3.078, 6.679], [3.71, 2.924, 12.459], [3.373, 8.31, 11.443], [3.973, 6.87, 11.838], [2.15, 1.126, 6.148], [9.974, 0.565, 7.585], [9.91, 5.659, 6.555], [6.497, 2.114, 6.908], [3.047, 4.458, 10.093], [7.138, 0.727, 6.338], [6.86, 9.857, 10.498], [8.919, 4.444, 7.027], [8.658, 4.427, 8.645], [4.135, 9.626, 8.851], [7.316, 4.611, 9.523], [5.586, 9.379, 9.572], [8.999, 2.01, 16.044], [6.092, 4.233, 8.523], [1.55, 10.012, 12.222], [2.488, 2.455, 7.044], [8.942, 10.105, 8.403], [6.124, 3.7, 6.98], [1.508, 7.546, 6.265], [8.492, 1.073, 5.493], [5.604, 6.959, 11.802], [7.687, 8.794, 14.889], [9.94, 6.776, 10.583], [3.309, 4.565, 8.509], [6.03, 0.002, 5.392], [0.724, 1.404, 5.415], [3.852, 3.264, 10.856], [3.545, 3.043, 22.804], [5.295, 4.16, 23.085], [0.048, 5.57, 22.603], [5.288, 5.53, 24.554], [6.852, 4.578, 18.901], [9.04, 3.252, 19.116], [7.26, 5.725, 20.563], [7.048, 1.576, 24.195], [7.045, 0.32, 22.613], [2.045, 6.91, 20.504], [1.794, 0.28, 24.567], [10.141, 9.943, 16.362], [7.042, 8.294, 22.796], [5.273, 9.678, 20.89], [5.217, 1.845, 21.034], [0.432, 4.31, 16.292], [3.758, 0.473, 20.515], [8.626, 8.496, 19.255], [0.151, 6.0, 20.563], [6.895, 0.345, 20.371], [3.533, 5.57, 22.603], [4.284, 5.326, 14.695], [8.798, 4.158, 23.088], [8.791, 5.533, 24.555], [8.515, 9.698, 20.857], [4.373, 6.883, 19.192], [8.8, 0.281, 24.565], [5.295, 0.281, 24.568], [5.292, 9.411, 23.095], [3.387, 5.423, 20.464], [3.542, 0.319, 22.611], [9.542, 6.718, 14.906], [0.047, 3.043, 22.806], [3.538, 6.822, 24.189], [1.795, 4.161, 23.092], [2.951, 8.511, 16.166], [0.046, 0.321, 22.607], [0.041, 8.295, 22.799], [5.299, 2.723, 24.614], [1.787, 7.974, 24.618], [8.834, 6.983, 20.78], [1.841, 9.5, 20.924], [3.987, 4.342, 18.715], [3.546, 1.574, 24.195], [5.314, 4.618, 20.962], [10.184, 5.093, 18.824], [1.442, 6.878, 16.804], [1.798, 2.723, 24.622], [5.293, 7.971, 24.617], [1.712, 4.47, 20.91], [10.457, 5.056, 12.539], [7.04, 6.824, 24.184], [4.395, 9.787, 16.85], [7.038, 5.569, 22.599], [5.486, 3.024, 19.45], [8.793, 9.411, 23.091], [0.047, 1.572, 24.195], [4.738, 1.275, 18.688], [9.993, 10.354, 18.597], [6.499, 9.778, 16.359], [7.049, 3.044, 22.801], [8.788, 7.973, 24.616], [3.902, 6.695, 16.339], [2.029, 1.697, 20.876], [1.791, 9.411, 23.092], [3.54, 8.294, 22.804], [1.449, 9.487, 16.831], [0.159, 7.803, 19.353], [1.792, 5.531, 24.565], [8.796, 2.724, 24.622], [5.858, 5.064, 16.213], [0.041, 6.825, 24.188], [5.796, 6.814, 14.283], [2.411, 8.695, 14.319], [8.301, 3.399, 12.814], [7.134, 9.862, 18.533], [7.565, 6.829, 14.89], [5.448, 6.138, 17.785], [1.475, 8.255, 20.096], [2.549, 10.677, 18.859], [2.984, 1.632, 16.73], [2.96, 4.117, 15.613], [8.791, 4.412, 20.884], [6.976, 7.16, 19.157], [0.068, 1.5, 16.171], [7.306, 2.121, 19.459], [8.396, 5.82, 16.939], [8.175, 0.113, 9.808], [1.745, 3.027, 16.769], [10.185, 6.323, 16.996], [7.502, 4.704, 13.992], [9.026, 2.622, 14.528], [0.674, 0.774, 19.901], [6.233, 10.54, 11.811], [9.594, 1.859, 20.458], [9.195, 8.308, 17.176], [6.815, 2.075, 13.127], [3.704, 0.521, 17.728], [8.212, 0.58, 16.178], [8.569, 3.019, 17.176]]}, "run_times": ["melt and quench of 2 cells with the learned potential PET-MAD, 64 runs (172 atoms): 2,895 to 4,950 s each on 4 vCPUs (AMD EPYC, Intel Xeon).", "r²SCAN relaxation, 128 runs (172 atoms): 465 to 4,455 s each on 16 vCPUs (AMD EPYC, Intel Xeon).", "HSE06 single point, 4 runs (172 atoms): 569 to 924 s each on 16 vCPUs (AMD EPYC)."]}